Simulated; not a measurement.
{"formula": "Sr3V(BO3)3", "space_group": "R-3", "property": "magnetic ground state among collinear orders", "method": {"name": "r²SCAN+U (U = 1 eV on V)", "program": "dft", "known_error": "On oxides and halides with a U in our tests, it told rightly whether a magnet has a net moment or is an antiferromagnet in 158 of 184, missed measured ordered moments by 0.3 μB on average, and gave an order to 10 of 11 that really have none. Its competing phases and elements may have used one too. Put on one zero, their energies agreed within 0.13 meV per atom in nine of ten, but about one magnetic run in fifty ended in another state."}, "notes": ["The moments are spins alone, and a site's is that within a sphere whose radius is about 0.4 of its atom's shortest bond.", "A label such as V1 counts that element's sites, in the structure's order.", "In our tests on oxides, the gap in r²SCAN with a U missed measured ones by 0.5 eV on average, and was about as often too wide as too narrow."], "caution": "Some of these results are doubtful; see the notes after them.", "values": {"magnetic_order": "ferromagnetic", "kind_of_order_is_decided_in_this_method": false, "net_moment_μB_per_formula_unit": 2.0, "magnetisation_T": 0.12, "site_moments_μB": {"V1": 1.61, "V2": 1.52}, "list_of_orders": [{"order": "parallel spins", "energy_meV_per_magnetic_atom": 0}, {"order": "spins opposed in none of the V1–V2 pairs at 4.53 Å and 2/3 at 7.09 Å", "energy_meV_per_magnetic_atom": 0.0}, {"order": "spins opposed in half of the V1–V2 pairs at 4.53 Å and half at 7.09 Å", "energy_meV_per_magnetic_atom": 0.8}, {"order": "spins opposed in all of the V1–V2 pairs at 4.53 Å and 1/3 at 7.09 Å", "energy_meV_per_magnetic_atom": 1.6}]}, "structure": {"cell": {"a": 12.002, "c": 9.068}, "sites": [["Sr", "18f", 0.0397, 0.4721, 0.306], ["V", "3a", 0, 0, 0], ["V", "3b", 0, 0, 0.5], ["B", "18f", 0.0551, 0.1875, 0.2319], ["O", "18f", 0.0099, 0.2652, 0.1838], ["O", "18f", 0.0276, 0.8796, 0.1383], ["O", "18f", 0.0486, 0.159, 0.3809]], "relaxed_in": "r²SCAN+U (U = 1 eV on V)", "starting_structure": "a guess, made by putting other elements into another crystal's structure, and relaxing or resizing it with learned potentials"}, "ground_state": {"method": "r²SCAN+U", "program": "dft", "energy_above_hull_meV_per_atom": 0}, "notes_on_the_results": {"notes": ["By their coarse meshes of k-points, the list's energies can be several meV off.", "The magnetic order is undecided, since the lowest states are too close to rank with confidence. One of them has opposed spins and no net moment, and the values are for another.", "This is the lowest state found from six collinear starts. The list's distances and energies, per V, are from rougher runs with fewer k-points, on the structure relaxed from parallel spins. With the full k-points, and relaxed only where that promised a gain, the best other state lies within 0.1 meV per V of it. In the rougher runs, an opposed order at +1.6 meV per V has a gap in r²SCAN+U that is 0.12 eV wider than parallel spins'. The list leaves out further states, from +1.7 up.", "The electrons with a U may settle in several states, and this is the lowest that a search found in this cell."]}}